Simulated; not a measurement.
{"formula": "Y4MgRh5", "space_group": "P4/mmm", "property": "optical response and colour of a metal", "method": {"name": "r²SCAN", "program": "dft", "known_error": "In our tests on 21 metals, its reflectance near 633 nm missed the measured one by 4 percentage points in the median, but by 19 to 28 in copper, TiN and AuAl₂, and in an earlier test by 38 in VN."}, "notes": ["The spectrum is that of independent particles, without local fields or spin–orbit coupling. The free electrons' damping isn't calculated, but taken as 0.1 eV. The transitions between bands are smeared by 0.1 eV, and their lifetimes, which would smooth peaks and dips, are left out.", "A reflectance is a flat surface's at normal incidence, and the colour is that of its mirror reflection in daylight. They and ε are means over polarisations. The film is free-standing and has that mean ε, and the sunlight is AM1.5G. The sphere is far smaller than the wavelength, and a value for a range is a mean over photon energy. The dip is the lowest clear local minimum from 390 to 750 nm, and its place is only rough.", "The lowest plasmon is taken as the first energy at which ε₁ rises through zero with an ε₂ under 2, or under 5 if that zero is sharp. The strongest peak of energy loss can lie far higher. Over 8 eV ε₁ often grazes zero, so the plasmon can be many eV wide, and another zero could have counted. Its energy hasn't been tested against measurement."], "structure": {"cell": {"a": 3.372, "c": 16.635}, "sites": [["Y", "2g", 0, 0, 0.1878], ["Y", "2g", 0, 0, 0.396], ["Mg", "1a", 0, 0, 0], ["Rh", "1d", 0.5, 0.5, 0.5], ["Rh", "2h", 0.5, 0.5, 0.0881], ["Rh", "2h", 0.5, 0.5, 0.2936]], "relaxed_in": "r²SCAN", "starting_structure": "a calculated one from the Alexandria database"}, "values": {"unscreened_plasma_energy_of_free_electrons_eV": 4.34, "least_unscreened_plasma_energy_over_polarisations_eV": 4.21, "polarisation_of_plasmon_and_onset": "none, as they are those of the mean ε", "lowest_plasmon_eV": 11.27, "interband_onset_eV": null, "reflectance_percent": {"450 nm": 33, "550 nm": 50, "633 nm": 56, "650 nm": 57}, "permittivity_at_633_nm": {"ε1": -5.2, "ε2": 11}, "dip_in_reflectance": {"wavelength_nm": 460, "reflectance_percent": 33}, "interband_ε2": {"0.5 eV": 77, "0.75 eV": 43, "1 eV": 34, "1.25 eV": 22, "1.5 eV": 16, "2 eV": 11, "3 eV": 8.6, "5 eV": 9.2}, "plasmonic_quality_−ε1/ε2_at_633_nm": 0.46, "colour_CIELAB": {"L*": 75, "a*": 2, "b*": 18, "C*": 18}, "sunlight_absorbed_by_an_opaque_piece_percent": 40, "daylight_through_a_10_nm_film_percent": 42, "width_of_hyperbolic_range_eV": 0.0, "absorption_of_a_small_sphere_in_water_um2_per_um3": {"400 to 700 nm": 24, "700 to 1350 nm": 5.9}, "mean_interband_ε2_from_800_to_2500_nm": 35}, "ground_state": {"method": "r²SCAN", "program": "dft", "energy_above_hull_meV_per_atom": 15, "magnetic_order": "none"}, "notes_on_the_results": {"notes": ["The free electrons' plasma energy is 4.34 eV (4.2 across c and 4.6 along c). The mean ε₁ first rises through zero at 2.52 eV, but with an ε₂ of 7.2 that is too damped to count as a plasmon. The lowest zero that is sharp, or has little loss, is the plasmon at 11.27 eV.", "Up to 8 eV, the mean ε₂ of the transitions between bands has a local peak of 11 at 4.6 eV. It is already over 1 at 0.3 eV, the lowest energy that is looked at, so no onset is given. A clear window, in which it stays under 1 just above the plasmon, is looked for only where the plasmon lies under 5 eV.", "Between 0.5 and 5 eV, a small sphere of it in water absorbs with its most prominent peak at 2.42 eV, where its cross-section for each volume is 32 μm² per μm³ and ε is −1.4 + 7.2i for the polarisation that absorbs most. By 5 eV that cross-section has risen further, to 55. The sphere's plasmon needs ε₁ near −3.5 and a small ε₂.", "From 4.64 eV to 5.13 eV, ε₁ is negative for one polarisation and positive for another. But to count as hyperbolic it has to be larger in size than ε₂ in both, and no such range is 0.05 eV wide. Within that stretch it comes nearest at 4.70 eV, where ε is −0.78 + 12i across c and 0.73 + 10i along c."]}, "run_times": {"this_property": ["r²SCAN single point with independent-particle optics (10 atoms, 324 k-points, 162-point k-mesh for the optics, 171 bands, k·p interpolation between the k-points): 2.1 min on 4 vCPUs (AMD EPYC)."]}}